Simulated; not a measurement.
{"formula": "SrBi4S7", "space_group": "Cm", "property": "effective masses", "method": {"name": "r²SCAN+rVV10 without spin–orbit coupling or phonons, as the bare bands' conductivity masses, averaged over each edge's carriers at 300 K", "program": "The DFT code and BoltzTraP2 26.3.1", "known_error": "Without spin–orbit coupling, masses in compounds of Tl, Pb, Bi, Po or At can be far off, and in our tests on two lead chalcogenides were about four times the measured ones or more."}, "notes": ["A carrier's mass is the harmonic mean over directions.", "The distance to the next band is the least at one k-point, among the states within 0.1 eV of the edge.", "Spin–orbit coupling on its heavy atoms can change the masses markedly.", "Coordinates of k are in the reciprocal axes of the conventional cell.", "The remaining notes are on the crystal's structure and ground state.", "Without spin–orbit coupling, the gap in r²SCAN+rVV10 of a compound of Pb, Bi or Po can be far wider than the real one, as it is in PbTe and Bi₂Te₃.", "With spin–orbit coupling a gap in r²SCAN+rVV10 is usually too narrow, so it needn't be nearer the real one than the gap without."], "structure": {"cell": {"a": 13.95, "b": 4.025, "c": 11.572, "beta": 102.98}, "sites": [["Sr", "2a", 0, 0, 0], ["Bi", "2a", 0.1485, 0, 0.4674], ["Bi", "2a", 0.2497, 0, 0.8687], ["Bi", "2a", 0.4378, 0, 0.5933], ["Bi", "2a", 0.7695, 0, 0.198], ["S", "2a", 0.0708, 0, 0.6774], ["S", "2a", 0.1468, 0, 0.2313], ["S", "2a", 0.3769, 0, 0.0832], ["S", "2a", 0.5137, 0, 0.4023], ["S", "2a", 0.6483, 0, 0.9776], ["S", "2a", 0.808, 0, 0.4601], ["S", "2a", 0.8453, 0, 0.7809]], "relaxed_in": "r²SCAN+rVV10", "starting_structure": "a calculated one from the Alexandria database"}, "values": {"electron_mass_mₑ": 0.34, "electron_masses_by_direction_mₑ": {"along b": 0.18, "at 7° from a": 0.33, "at 7° from the normal to the ab plane": 4.0}, "electron_density_of_states_mass_mₑ": 0.58, "effective_density_of_conduction_states_at_300_K_per_cm3": 1.1e+19, "conduction_bottom_at": "zone-boundary point k = (1, 0, 0)", "distance_to_the_next_conduction_band_eV": 0.59, "hole_mass_mₑ": 0.91, "hole_masses_by_direction_mₑ": {"along b": 0.69, "at 7° from the normal to the bc plane": 0.91, "at 7° from c": 1.3}, "hole_density_of_states_mass_mₑ": 1.4, "effective_density_of_valence_states_at_300_K_per_cm3": 4.1e+19, "valence_top_at": "near k = (1, 0.25, 0)", "distance_to_the_next_valence_band_eV": 0.41}, "ground_state": {"method": "r²SCAN+rVV10", "program": "dft", "energy_above_hull_meV_per_atom": 36, "magnetic_order": "none"}, "run_times": {"this_property": ["r²SCAN+rVV10 single point with band energies, 5 runs (12 atoms, 36 k-points): from 11 s (bands at 53 k-points) to 29 s (bands at 320 k-points) on 16 vCPUs (AMD EPYC), summing to 1.8 min.", "r²SCAN+rVV10 single point with band energies (12 atoms, 36 k-points, bands at 1 k-point): 11 s on 4 vCPUs (AMD EPYC).", "BoltzTraP2, band interpolation and Boltzmann transport (12 atoms, 3 bands, 553 irreducible k-points): 6 s on 4 vCPUs (AMD EPYC).", "Together these used 30 vCPU-minutes."]}}